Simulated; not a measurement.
{"formula": "LiYF4", "space_group": "I4_1/a", "property": "sound speeds, the Debye temperature, and rough estimates of the thermal conductivity", "method": {"name": "Christoffel's equation for sound, starting from the crystal as relaxed in SCAN", "program": "VASP 6.6.1", "run_in": "SCAN", "by_quantity": ["Debye temperature, longitudinal speed of sound, transverse speed of sound: SCAN, from the elastic constants"], "in_general": "The elastic constants, from strained cells in the ground state's own method, give the speeds and the Debye temperature. Cahill's model gives the conductivity of a glass, and Slack's formula a rough one for the crystal, with no scattering calculated and the anharmonicity guessed from Poisson's ratio. In our test on 51 measured crystals, with r²SCAN's elastic constants, Slack's was typically off by a factor of 2.6, either way. The ground state's own program gives the stresses. Our own scripts fit the elastic constants to them, and apply the published formulas."}, "structure": {"origin_choice": 2, "cell": {"a": 5.149, "c": 10.706}, "sites": [["Li", "4a", 0, 0.25, 0.125], ["Y", "4b", 0, 0.25, 0.625], ["F", "16f", 0.1634, 0.0301, 0.7937]], "relaxed_in": "SCAN", "starting_structure": "a measured one from the Crystallography Open Database"}, "values": {"longitudinal_sound_speed_of_a_polycrystal_in_km/s": 5.78, "shear_sound_speed_of_a_polycrystal_in_km/s": 2.93, "Debye_mean_of_the_sound_speeds_in_km/s": 3.25, "highest_sound_speed_in_any_direction_in_km/s": 6.61, "lowest_sound_speed_in_any_direction_in_km/s": 2.0, "acoustic_impedance_of_a_polycrystal_in_MRayl": 23.2, "Debye_temperature_from_the_elastic_constants_in_K": 425, "least_lattice_thermal_conductivity_at_300_K_by_Cahill's_model_in_W/(m_K)": 1.07, "lattice_thermal_conductivity_at_300_K_by_Slack's_formula_in_W/(m_K)": 2.5}, "notes_on_the_results": {"notes": ["Sound, from the elastic constants by VASP's SCAN: in a polycrystal 5.78 km/s lengthwise and 2.93 in shear, from a bulk modulus of 88.2 GPa, a shear modulus of 34.5 GPa and a density of 4.02 g/cm³. Its acoustic impedance is 23.2 MRayl.", "The three waves' speeds in km/s are 5.66, 3.18 and 2.37 along a; 6.61, 3.18 and 3.18 along c. Over all directions they range from 2.00 to 6.61.", "Debye temperature: 425 K, from a mean speed of 3.25 km/s, which is over the single crystal's directions and weights the slowest waves most.", "Cahill's model gives 1.07 W/(m K) at 300 K for the conductivity that its lattice would have as a glass, which is roughly the least that it could have.", "Slack's formula gives 2.5 W/(m K) at 300 K, for 12 atoms in the primitive cell and a Grüneisen parameter of 1.95, which is only guessed from Poisson's ratio, 0.33. No scattering of phonons was calculated."]}, "run_times": {"this_calculation": ["The learned potential PET-OMat, finite-difference Hessian to precondition DFT's relaxation, 5 runs (12 atoms): 10 to 11 s each on 4 vCPUs (Intel Xeon), summing to 53 s.", "VASP, SCAN relaxation in a fixed cell for the elastic constants, 5 runs (12 atoms, 128 k-points): from 2.2 min (2 steps) to 15 min (10 steps) on 16 vCPUs, summing to 41 min.", "Together these used 11 vCPU-hours."]}}